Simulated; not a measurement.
{"subject": "Diffusion of one W adatom on one layer of pseudomorphic Pd on Cu(100)", "series": ["Adatoms on one layer of pseudomorphic Pd on Cu(100), in which the adatom changes", "W adatoms on Cu(100), with a pseudomorphic cap beneath them, in which the cap changes"], "substrate": "The cell has Cu₆₄Pd₁₆ and one adatom, in 10.07 × 10.07 Å at 90°, and is 22.6 Å high. It was cut from the fcc crystal (a = 3.561 Å in r²SCAN+rVV10), with close-packed rows along x, and its lowest 32 atoms are held. The added element's arrangement is a chosen model, begun on the sites that continue the metal's own stacking, and wasn't compared with others, such as mixed, clustered or misfitted ones. The clean slab was relaxed in each semilocal method, also from one random shake, after which it distorted by up to 0.44 Å in r²SCAN+rVV10 (which lowers the cell by 1.28 eV). Each method keeps its own lowest structure, and the others' began from r²SCAN+rVV10's. The lowest site's slab was also relaxed without its adatom. It ended under that clean slab, by 0.29 eV in r²SCAN+rVV10 (with atoms moved by up to 1.0 Å), 0.19 eV in PBEsol (with atoms moved by up to 1.0 Å) and 0.25 eV in RPBE (with atoms moved by up to 1.1 Å). So there adsorption energies count from that reconstructed layer, which this cell's size may select, and whose arrangement the site may or may not share. The clean surface's other values, the changes from it and the names of places are of the first structure. No other reconstruction was tried, whatever the real face does.", "method": {"r²SCAN+rVV10": "Plane-wave PAW in the DFT code, with a cutoff of 450 eV (the middle of a smooth one), 3 × 3 k-points centred on Γ, Gaussian smearing of 0.15 eV extrapolated to zero, and a dipole correction. Spin is collinear, with a free moment. Each site and saddle is converged to 0.03 eV/Å on DFT's own forces, and each saddle's DFT curvature along its path is negative or nearly zero, unless a doubt says otherwise. Forces had an SCF tolerance of 1e-6 eV an atom, which is looser than the default. Each energy had the default, and the program's search for lower electronic states.", "PBEsol": "Converged in the same way at its own lattice constant (+0.1%), with a cutoff of 420 eV. Its points began at r²SCAN+rVV10's, and it had no search of its own for other sites or paths.", "RPBE": "Converged in the same way at its own lattice constant (+3.2%), with a cutoff of 420 eV. r²SCAN+rVV10's points didn't give its barriers, so it had a search of its own, from those paths.", "search": "The learned potential PET-MAD-S v1.6.0 and then PET-OMAD-S v1.0.0, corrected to this case's 129 r²SCAN+rVV10 points, proposed the structures. From 10 unlike places it found 13 sites and traced 48 paths between sites, and 15 exchanges with one surface atom, of which DFT followed the lowest if it came within about 0.6 eV of the hops. Every energy here is DFT's, but which sites a saddle joins, and the stability of each point in other directions, rest on that corrected potential.", "left_out": "The energies have no zero-point or thermal part, and no spin–orbit coupling. The cell is neutral, and the surface has no defects but those named."}, "known_errors": ["No measurement on a strained, capped, alloyed or partly covered metal was compared. Against 87 measured barriers on flat faces, mostly of metals, r²SCAN+rVV10's median error is 26% (0.08 eV), more often too high than too low, which misses our mark of 20%. Between cases that share an adatom or a substrate and differ by over 0.1 eV, it has the right order in 169 of 186 pairs, with a mean error of 47% of the mean difference. The measurements have errors too, and those of different laboratories sometimes differ severalfold. On the 67 that all three have, the median errors are 25% in r²SCAN+rVV10, 26% in PBEsol and 19% in RPBE.", "Against 26 measured adsorption energies of metal atoms, nearly all on metals, r²SCAN+rVV10's median error is 26% (0.53 eV; always guessing the measured median gives 15%), and it binds too strongly in 21. That misses our mark of 10%.", "A harder search from other starts, begun on another potential, was made for 24 random cases of this sort. It changed none of 31 barriers by over 0.03 eV, and 2 more had a value in only one of the searches. Rearranged structures are only met by chance, and it met one over 0.1 eV below the usual search's lowest in 1 of those cases. In one its lowest site was 1.6 eV (20%) higher.", "In 15 random cases on flat metals, two more layers with a finer k-mesh and more vacuum changed barriers by a mean of 0.01 eV (2% of their mean size) and at most 0.03 eV, and adsorption energies by a mean of 0.04 eV (1% or less of their mean size) and at most 0.14 eV. In 1 case the larger cell gave no barrier. In one more the two cells' lowest sites were unlike structures, 2.8 eV apart.", "In 11 random cases on flat metals, a wider cell changed barriers by a mean of 0.01 eV (3% of their mean size) and at most 0.07 eV, and adsorption energies by a mean of 0.04 eV (1% of their mean size) and at most 0.11 eV. In one more the two cells' lowest sites were unlike structures, 1.1 eV apart."], "meanings": "An adsorption energy is from the clean slab and the free atom, and is negative where the atom binds. A barrier for hopping is the highest saddle on the lowest route that was found from the adatom's lowest site to a copy of it, less that site's energy. A structure counts as rearranged, and not as a site, if an atom of the slab has left its place, or if the adatom lies over 2 Å below where it would touch the slab from above (by covalent radii). In an exchange the adatom takes a surface atom's place, and that atom becomes the adatom. Its barrier also counts from the lowest site.", "doubts": ["Some of these results are doubtful; see the notes after them."], "energies_eV": {"barrier for exchange with a surface atom": {"RPBE": 0.555}, "adsorption energy": {"r²SCAN+rVV10": -4.707, "PBEsol": -5.837, "RPBE": -4.446}, "energy after an exchange, from the adatom's lowest site": {"r²SCAN+rVV10": -1.82}, "adsorption energy in the rearranged structure": {"r²SCAN+rVV10": -6.878}}, "not_found": ["The barrier for hopping in the easiest direction isn't given in r²SCAN+rVV10 and PBEsol, as r²SCAN+rVV10's lowest route slides a whole endless row of the surface, which only so small a cell allows. That route's top lies 0.43 and 0.47 eV above the site.", "The barrier for hopping in the easiest direction isn't given in RPBE, as RPBE's lowest route slides a whole endless row of the surface, which only so small a cell allows. That route's top lies 0.51 eV above the site.", "The barrier for exchange with a surface atom isn't given in r²SCAN+rVV10 and PBEsol, as r²SCAN+rVV10's lowest route slides a whole endless row of the surface, which only so small a cell allows. That route's top lies 0.30 and 0.47 eV above the site."], "agreement_between_methods": ["The adsorption energy spans 1.391 eV among these 3 methods, or 28% of their mean size.", "They agree on the sign of each energy that more than one of them gives."], "sites_and_saddles_in_r²SCAN+rVV10": {"lowest site": {"nearest_neighbours_A": "4 Pd at 2.38", "height_over_the_clean_slab's_outermost_atom_A": 1.47, "most_displaced_atom_of_the_slab": "Pd, by 1.03 Å, with its neighbours 2 Pd at 2.53, 1 Cu at 2.56, 1 Cu at 2.58, 2 Pd at 2.68, 2 Pd at 2.69 Å", "adatom's_Bader_charge_e": 0.88, "adatom's_Hirshfeld_moment_muB": 1.11, "cell's_moment_muB": 1.17, "change_in_the_work_function_eV": -0.39, "atoms_around_the_adatom_A": "W 0.00 0.00 0.00; Pd 1.42 1.32 -1.39; Pd 1.42 -1.32 -1.39; Pd -1.39 -1.31 -1.42; Pd -1.39 1.31 -1.42; Cu 0.04 0.00 -3.34; Pd -3.74 0.00 -1.25"}, "saddle of the hop, whose barrier isn't given": {"energy_over_the_lowest_site_eV": 0.428, "nearest_neighbours_A": "1 Pd at 2.27, 2 Pd at 2.37", "height_over_the_clean_slab's_outermost_atom_A": 1.35, "most_displaced_atom_of_the_slab": "Pd, by 1.43 Å, with its neighbours 1 W at 2.27, 1 Cu at 2.46, 2 Pd at 2.47 Å", "adatom's_Bader_charge_e": 0.92, "adatom's_Hirshfeld_moment_muB": 1.0, "cell's_moment_muB": 0.97, "change_in_the_work_function_eV": -0.29, "adatom's_rough_share_of_the_motion_along_the_path": 0.37, "atoms_around_the_adatom_A": "W 0.00 0.00 0.00; Pd 2.00 -0.02 -1.09; Pd -1.42 1.29 -1.38; Pd -1.41 -1.32 -1.38; Pd 1.07 2.38 -1.00; Pd 1.07 -2.42 -1.00; Cu 0.13 -0.01 -3.16; Pd -3.73 -0.01 -1.19; Cu -0.01 2.52 -3.33; Cu -0.01 -2.54 -3.33"}, "saddle of the exchange, whose barrier isn't given": {"energy_over_the_lowest_site_eV": 0.296, "nearest_neighbours_A": "1 Pd at 2.29, 1 Pd at 2.34, 1 Pd at 2.41, 1 Pd at 2.49", "height_over_the_clean_slab's_outermost_atom_A": 1.44, "most_displaced_atom_of_the_slab": "Pd, by 1.40 Å, with its neighbours 1 W at 2.29, 2 Pd at 2.52 Å", "adatom's_Bader_charge_e": 0.93, "adatom's_Hirshfeld_moment_muB": 1.03, "cell's_moment_muB": 1.03, "change_in_the_work_function_eV": -0.3, "adatom's_rough_share_of_the_motion_along_the_path": 0.01, "atoms_around_the_adatom_A": "W 0.00 0.00 0.00; Pd 0.67 2.03 -0.81; Pd -0.90 -1.44 -1.61; Pd 1.69 -1.13 -1.31; Pd -1.84 1.23 -1.14; Cu 0.41 0.16 -3.26; Pd 3.04 1.31 -1.28; Pd 0.43 -3.67 -1.26; Pd -3.37 -1.23 -1.56; Cu -2.12 0.07 -3.44"}, "end of the exchange": {"energy_over_the_lowest_site_eV": -1.82, "nearest_neighbours_A": "1 Pd at 2.40, 1 Pd at 2.46, 1 Pd at 2.52, 1 Pd at 2.55, 1 Pd at 2.57, 1 Cu at 2.62, 1 Pd at 2.63, 1 Cu at 2.66, 1 Cu at 2.73, 1 Cu at 2.79", "height_over_the_clean_slab's_outermost_atom_A": -0.01, "most_displaced_atom_of_the_slab": "Pd, by 2.34 Å, with its neighbours 1 W at 2.40 Å", "place": "in the place of the atom that it pushed out", "adatom's_Bader_charge_e": 1.13, "adatom's_Hirshfeld_moment_muB": 0.0, "change_in_the_work_function_eV": -0.37, "atoms_around_the_adatom_A": "W 0.00 0.00 0.00; Pd -1.14 -1.01 1.86; Pd -0.14 2.45 -0.06; Pd -0.11 -2.51 -0.15; Pd 2.21 1.25 0.24; Pd 2.22 -1.26 0.22; Cu 1.05 -1.21 -2.07; Pd -2.63 0.11 -0.06; Cu 1.06 1.29 -2.07; Cu -1.46 -1.20 -1.98; Cu -1.45 1.30 -2.00; Pd -2.77 -2.42 0.00; Cu -0.23 0.04 -3.79; Pd -2.77 2.62 -0.07"}, "other site 1": {"energy_over_the_lowest_site_eV": 0.0, "nearest_neighbours_A": "4 Pd at 2.38", "height_over_the_clean_slab's_outermost_atom_A": 1.47, "most_displaced_atom_of_the_slab": "Pd, by 1.03 Å, with its neighbours 1 Pd at 2.51, 1 Pd at 2.53, 1 Cu at 2.54, 1 Cu at 2.55, 1 Pd at 2.65, 1 Pd at 2.67, 1 Pd at 2.71, 1 Pd at 2.72 Å", "adatom's_Bader_charge_e": 0.88, "adatom's_Hirshfeld_moment_muB": 1.1, "cell's_moment_muB": 1.17, "change_in_the_work_function_eV": -0.39, "atoms_around_the_adatom_A": "W 0.00 0.00 0.00; Pd -1.32 1.41 -1.39; Pd 1.32 1.41 -1.39; Pd -1.31 -1.40 -1.42; Pd 1.31 -1.40 -1.42; Cu 0.00 0.04 -3.34; Pd 0.00 -3.75 -1.25"}, "rearranged structure": {"energy_over_the_lowest_site_eV": -2.171, "nearest_neighbours_A": "1 Pd at 2.40, 1 Pd at 2.43, 1 Pd at 2.45, 1 Pd at 2.50, 1 Pd at 2.51, 1 Cu at 2.54, 1 Pd at 2.56, 1 Pd at 2.81", "height_over_the_clean_slab's_outermost_atom_A": 0.05, "most_displaced_atom_of_the_slab": "Pd, by 2.66 Å, with its neighbours 1 W at 2.45, 1 Cu at 2.52, 1 Cu at 2.54, 1 Cu at 2.55, 1 Cu at 2.56, 1 Cu at 2.57, 3 Cu at 2.60, 1 Cu at 2.61 Å", "adatom's_Bader_charge_e": 1.27, "adatom's_Hirshfeld_moment_muB": 0.0, "change_in_the_work_function_eV": -0.38, "atoms_around_the_adatom_A": "W 0.00 0.00 0.00; Pd -1.40 0.48 1.89; Pd -0.22 -2.39 0.40; Pd -1.31 0.13 -2.07; Pd -0.27 2.46 0.33; Pd 2.19 -1.23 -0.03; Cu 1.23 0.10 -2.21; Pd 2.19 1.32 -0.09; Pd -2.57 -1.12 0.01; Cu -2.62 1.37 -0.18; Cu 1.04 -2.41 -2.03; Cu -1.42 -2.44 -2.01; Cu 1.03 2.60 -2.06; Cu -1.42 2.69 -2.05; Cu -0.13 -1.18 -3.89; Cu -0.14 1.41 -3.89; Cu 3.64 0.14 -2.01"}}, "in_the_other_searches": {"RPBE": {"lowest site": {"nearest_neighbours_A": "4 Pd at 2.41", "size_of_the_adatom's_moment_muB": 0.9}, "saddle of the easiest hop": {"nearest_neighbours_A": "1 Pd at 2.33, 1 Pd at 2.39, 1 Pd at 2.40, 1 Pd at 2.73", "size_of_the_adatom's_moment_muB": 0.94}}}, "clean_surface": {"work_function_eV": {"r²SCAN+rVV10": 5.12, "PBEsol": 5.21, "RPBE": 4.9}, "top_layer's_d_band_centre_from_the_Fermi_level_eV": {"r²SCAN+rVV10": {"Pd": -2.25}}}, "free_atom": {"moment_muB": {"r²SCAN+rVV10": 6.0, "PBEsol": 6.0, "RPBE": 6.0}, "note": "Each is that method's lowest state, while the real atom has 4 unpaired electrons (by ASE's table)."}, "notes_on_the_results": {"doubts": ["The search in RPBE ended with a site or path that DFT hadn't converged and that might change a barrier.", "The search in RPBE stopped at its limit of paths or time, with rival routes untraced, so a barrier may be too high.", "r²SCAN+rVV10 converged on a lower minimum than the one given, which the search's last paths don't include, so it may have missed a lower site.", "RPBE converged on a lower minimum than the one given, which the search's last paths don't include, so it may have missed a lower site.", "The search met a structure in which the atom has gone beneath the surface, or displaced or reacted with its atoms, and which is 2.17 eV lower in r²SCAN+rVV10 and 2.08 eV lower in RPBE. So any barriers are those of a metastable adatom, and the barrier to that structure, which wasn't calculated, may be lower.", "In r²SCAN+rVV10 and RPBE a path between sites that is lower than the hop leads down into a rearranged structure, on the corrected potential. It wasn't counted as a hop, so the atom may well sink or react before it hops, and no rates are given.", "At the saddle of the hop an atom far from the adatom has moved by 1.0 Å, so its energy probably depends on the cell's size.", "At the saddle of the exchange an atom far from the adatom has moved by 1.0 Å, so its energy probably depends on the cell's size.", "At the end of the exchange an atom far from the adatom has moved by 0.5 Å, so its energy probably depends on the cell's size.", "At the rearranged structure an atom far from the adatom has moved by 0.5 Å, so its energy probably depends on the cell's size."]}, "run_times": ["r²SCAN+rVV10 relaxation of a bulk metal in the DFT code (1 atoms): 8 s on 8 vCPUs (AMD EPYC).", "r²SCAN+rVV10 relaxation of a clean slab (80 atoms): 421 s on 16 vCPUs (AMD EPYC).", "search for sites and paths on the learned potential PET-MAD-S v1.6.0 (81 atoms): 1,389 s on 8 vCPUs (AMD EPYC).", "r²SCAN+rVV10 single points that steer the search in the DFT code, 19 runs (81 atoms): 149 to 567 s each on 16 vCPUs (AMD EPYC, AMD EPYC 9755, Intel Xeon, Intel Xeon 6975P-C).", "search for sites and paths on the learned potential PET-OMAD-S v1.0.0, corrected to the DFT points so far, 16 runs (81 atoms): 976 to 3,866 s each on 16 vCPUs (AMD EPYC, Intel Xeon).", "r²SCAN+rVV10 points that settle a minimum, and its search for lower states, in the DFT code, 6 runs (81 atoms): 506 to 1,702 s each on 16 vCPUs (AMD EPYC, Intel Xeon, Intel Xeon 6975P-C).", "r²SCAN+rVV10 points that settle a saddle, and its search for lower states, in the DFT code, 10 runs (81 atoms): 580 to 1,679 s each on 16 vCPUs (AMD EPYC, Intel Xeon, Intel Xeon 6975P-C).", "r²SCAN+rVV10 single point of a clean slab, with the search for lower states, in the DFT code (80 atoms): 377 s on 16 vCPUs (AMD EPYC).", "r²SCAN+rVV10 states of a free atom in the DFT code (1 atoms): 31 s on 8 vCPUs (AMD EPYC).", "PBEsol relaxation of a bulk metal in the DFT code (1 atoms): 7 s on 8 vCPUs (AMD EPYC).", "PBEsol relaxation of a clean slab, 2 runs (80 atoms): 18 to 252 s each on 16 vCPUs (AMD EPYC).", "PBEsol single point of a clean slab, with the search for lower states, in the DFT code (80 atoms): 348 s on 16 vCPUs (AMD EPYC).", "PBEsol states of a free atom in the DFT code (1 atoms): 13 s on 8 vCPUs (AMD EPYC).", "PBEsol points that settle a minimum, and its search for lower states, in the DFT code, 2 runs (81 atoms): 366 to 753 s each on 16 vCPUs (Intel Xeon).", "PBEsol points that settle a saddle, and its search for lower states, in the DFT code, 4 runs (81 atoms): 400 to 1,043 s each on 16 vCPUs (AMD EPYC).", "RPBE relaxation of a bulk metal in the DFT code (1 atoms): 6 s on 8 vCPUs (AMD EPYC).", "RPBE relaxation of a clean slab, 2 runs (80 atoms): 21 to 238 s each on 16 vCPUs (AMD EPYC).", "RPBE single point of a clean slab, with the search for lower states, in the DFT code (80 atoms): 441 s on 16 vCPUs (Intel Xeon).", "RPBE states of a free atom in the DFT code (1 atoms): 13 s on 8 vCPUs (AMD EPYC).", "RPBE points that settle a minimum, and its search for lower states, in the DFT code, 11 runs (81 atoms): 297 to 1,825 s each on 16 vCPUs (AMD EPYC, Intel Xeon, Intel Xeon Platinum 8259CL).", "RPBE points that settle a saddle, and its search for lower states, in the DFT code, 23 runs (81 atoms): 320 to 4,755 s each on 16 vCPUs (AMD EPYC, AMD EPYC 9755, Intel Xeon, Intel Xeon 6975P-C, Intel Xeon Platinum 8259CL, Intel Xeon Platinum 8488C).", "search for sites and paths on the learned potential PET-OMat-S v1.0.0, corrected to the DFT points so far, 31 runs (81 atoms): 1,389 to 6,229 s each on 16 vCPUs (AMD EPYC, Intel Xeon).", "RPBE single points that steer the search in the DFT code, 21 runs (81 atoms): 93 to 495 s each on 16 vCPUs (AMD EPYC, AMD EPYC 9755, Intel Xeon, Intel Xeon 6975P-C).", "RPBE single points that steer the search in the DFT code, 33 runs (81 atoms): 11 to 28 s each on one H100.", "RPBE points that settle a minimum, and its search for lower states, in the DFT code, 18 runs (81 atoms): 31 to 193 s each on one H100.", "RPBE points that settle a saddle, and its search for lower states, in the DFT code, 22 runs (81 atoms): 35 to 100 s each on one H100.", "r²SCAN+rVV10 single points that steer the search in the DFT code, 2 runs (81 atoms): 13 to 15 s each on one H100.", "r²SCAN+rVV10 points that settle a minimum, and its search for lower states, in the DFT code, 5 runs (81 atoms): 44 to 101 s each on one H100.", "r²SCAN+rVV10 points that settle a saddle, and its search for lower states, in the DFT code, 5 runs (81 atoms): 47 to 59 s each on one H100.", "PBEsol points that settle a saddle, and its search for lower states, in the DFT code (81 atoms): 42 s on one H100.", "r²SCAN+rVV10 relaxation of a clean slab (80 atoms): 18 s on one H100.", "r²SCAN+rVV10 single point of a clean slab, with the search for lower states, in the DFT code (80 atoms): 37 s on one H100.", "PBEsol relaxation of a clean slab (80 atoms): 11 s on one H100.", "PBEsol single point of a clean slab, with the search for lower states, in the DFT code (80 atoms): 33 s on one H100.", "RPBE relaxation of a clean slab (80 atoms): 19 s on one H100.", "RPBE single point of a clean slab, with the search for lower states, in the DFT code (80 atoms): 23 s on one H100."]}